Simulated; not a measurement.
{"material": "amorphous In₇₄Ga₂₆ oxide", "family": "amorphous oxide semiconductors", "design": {"base": "In", "second": "Ga", "second_percent": 26, "third": null, "third_percent": 0, "fourth": null, "fourth_percent": 0}, "nominal_atomic_percent": {"Ga": 10.4, "In": 29.6, "O": 60.0}, "method": "One cell of this glass, which learned potentials quenched from the melt and DFT then relaxed. One cell's values scatter about the glass's. Springs kept the hot anions from pairing. So fast a quench leaves more disorder than a real glass has, and the composition may really crystallise or unmix. VASP then calculated the cells in r²SCAN+rVV10 at one k-point, without spin. A cell counts as relaxed if no force is over 0.15 eV/Å. A learned potential proposes how the ions follow a strain or a field, and directions in which it slides are pinned. That can leave one cell's modulus a fifth too high. The moduli are Voigt's averages, an upper bound. Neighbours are counted within 1.32 times the cation's usual distance to its three nearest anions, and their means are over the cations. The mean bond length averages each kind of bond's median. The formation energy is from the elements' crystals and molecules, whose runs had their own cutoff and k-meshes, with no correction. The electrons' responses are plain r²SCAN's. ε∞ is from our DFT code, by perturbation theory on a 3×3×3 mesh, with the cells as VASP had relaxed them. The ions' part of κ is VASP's, with Born charges from a finite field at one k-point. The spectrum is VASP's, of independent electrons on a 3×3×3 mesh, with the empty bands raised by HSE06's shift. Tauc's line is fitted where α is 30,000 to 200,000 per cm, and no gap is given where it ends well below the cells' lowest transitions. The index is at 633 nm, from our DFT code's ε∞, with that spectrum's dispersion.", "check_against_measurements": {"summary": "Against measurements on dense films and bulk glasses of oxides and oxynitrides, this method's mean error, and its root-mean-square error in a change, were: density 1% low and 5% (45 cases); Young's modulus 18% low and 21% (29 cases); index 1% high and 3% (34 cases); dielectric constant κ 3% low and 37% (76 cases); Tauc gap 13% low and 23% (31 cases, and 1 with no value). Over amorphous materials of all sorts, they were 1% high and 2% for 50 bond lengths, and 1% high and 13% for 53 coordination numbers. No formation energy or thermal conductivity was compared. Those cases had ε∞ from VASP's finite field at one k-point, so the index and κ with our DFT code's ε∞ haven't been compared with measurements.", "properties": {"density": {"bar": "met", "least_change_taken_as_resolved": "12%"}, "Young's modulus": {"bar": "missed, with an error in a change of 21% (23% among films), against a bar of 11% and 64% for predicting no change", "least_change_taken_as_resolved": "26%"}, "refractive index": {"bar": "missed, with an error in a change of 4.1% among films, against a bar of 3.5% and 19% for predicting no change", "least_change_taken_as_resolved": "7%"}, "dielectric constant κ": {"bar": "missed, with an error in a change of 37% (45% among films), against a bar of 15% and 90% for predicting no change", "least_change_taken_as_resolved": "57%"}, "mean bond length": {"bar": "missed, with an error in a change of 2.7% among films, against a bar of 2% and 22% for predicting no change", "least_change_taken_as_resolved": "4%"}, "mean coordination number": {"bar": "missed, with an error in a change of 13% (15% among films), against a bar of 10% and 69% for predicting no change", "least_change_taken_as_resolved": "17%"}}}, "atoms_in_the_cell": {"Ga": 11, "In": 29, "O": 60}, "density_g_per_cm3": 6.262, "youngs_modulus_gpa": 105.069, "mean_coordination": 5.225, "mean_bond_length_angstrom": 2.08, "formation_energy_ev_per_atom": -1.826, "static_dielectric_constant": 12.833, "refractive_index": 2.105, "bulk_modulus_gpa": 93.803, "shear_modulus_gpa": 40.001, "electronic_dielectric_constant": 4.181, "hse06_gap_between_levels_at_gamma_ev": 2.292, "failures": [], "structure_from_the_learned_potential": {"cubic_cell_side_angstrom": 11.05, "positions_angstrom": {"Ga": [[3.174, 5.841, 10.003], [5.163, 1.869, 3.689], [1.362, 6.148, 4.838], [10.134, 8.347, 10.488], [5.626, 7.549, 4.293], [5.468, 8.232, 10.417], [4.745, 10.557, 5.413], [2.24, 8.632, 10.54], [8.548, 2.139, 3.681], [2.318, 0.248, 2.99], [7.305, 1.224, 6.445]], "In": [[10.896, 2.327, 1.888], [7.107, 4.953, 6.858], [10.871, 9.385, 2.322], [6.447, 5.369, 10.301], [3.38, 1.574, 0.541], [0.961, 6.701, 7.698], [6.243, 0.041, 9.561], [9.587, 9.315, 7.539], [8.292, 10.93, 1.216], [9.342, 5.612, 9.11], [6.799, 4.968, 3.405], [3.428, 6.907, 2.142], [1.652, 9.594, 5.445], [10.482, 0.855, 5.564], [0.167, 0.24, 10.197], [8.263, 6.975, 1.473], [8.043, 9.822, 4.543], [8.516, 2.465, 9.119], [4.501, 2.958, 8.623], [9.225, 6.899, 4.58], [0.943, 3.391, 9.605], [2.214, 2.539, 5.556], [9.968, 3.938, 5.778], [6.857, 2.821, 0.878], [0.375, 5.787, 1.335], [2.856, 0.244, 8.34], [6.516, 7.979, 7.246], [5.019, 10.103, 1.991], [4.276, 4.844, 5.428]], "O": [[6.767, 2.877, 3.58], [3.122, 10.707, 1.323], [1.511, 0.71, 4.715], [9.14, 8.952, 1.104], [9.665, 9.939, 9.596], [4.391, 0.96, 9.633], [5.482, 3.496, 10.394], [8.207, 4.163, 10.233], [0.687, 8.437, 0.508], [6.117, 9.882, 0.227], [2.489, 5.775, 0.681], [4.125, 0.166, 3.761], [1.903, 1.885, 2.158], [5.157, 1.75, 1.731], [8.371, 10.75, 6.511], [8.827, 4.049, 7.607], [2.18, 7.236, 9.279], [10.614, 0.234, 1.178], [0.201, 3.865, 0.529], [0.165, 10.297, 6.717], [10.191, 3.116, 3.724], [1.594, 6.43, 3.081], [2.885, 4.213, 9.234], [2.256, 4.797, 5.733], [3.387, 10.152, 6.561], [3.177, 1.97, 7.311], [7.638, 1.129, 10.658], [4.837, 6.507, 9.626], [0.202, 4.989, 8.548], [10.288, 7.605, 8.565], [5.639, 6.541, 5.946], [5.356, 3.95, 6.982], [5.862, 0.968, 5.381], [5.984, 9.154, 5.369], [1.606, 9.562, 3.347], [7.279, 7.195, 3.455], [4.812, 5.798, 3.584], [1.791, 7.57, 5.984], [8.574, 2.238, 5.625], [9.344, 0.392, 3.867], [8.614, 2.008, 1.796], [6.974, 10.459, 2.824], [5.804, 9.173, 8.743], [9.86, 8.81, 4.069], [1.703, 9.998, 9.423], [4.463, 8.394, 3.141], [9.818, 6.557, 10.97], [1.875, 1.585, 10.118], [6.899, 7.269, 0.01], [8.134, 5.07, 5.038], [0.31, 2.55, 6.399], [9.805, 6.206, 2.634], [6.992, 4.909, 1.404], [10.76, 5.902, 5.669], [3.916, 3.014, 4.41], [3.826, 8.273, 0.366], [7.382, 6.33, 8.399], [8.378, 8.093, 6.241], [6.827, 1.6, 8.155], [10.454, 1.909, 9.232]]}}, "structure_relaxed_by_dft": {"cubic_cell_side_angstrom": 11.027, "positions_angstrom": {"Ga": [[3.172, 5.815, 9.963], [5.153, 1.861, 3.674], [1.358, 6.132, 4.822], [10.106, 8.325, 10.47], [5.604, 7.541, 4.287], [5.463, 8.223, 10.394], [4.725, 10.531, 5.398], [2.24, 8.612, 10.535], [8.541, 2.151, 3.671], [2.299, 0.241, 2.961], [7.283, 1.243, 6.434]], "In": [[10.883, 2.336, 1.88], [7.096, 4.931, 6.844], [10.845, 9.346, 2.33], [6.437, 5.363, 10.268], [3.376, 1.589, 0.53], [0.965, 6.696, 7.675], [6.236, 0.041, 9.543], [9.562, 9.3, 7.538], [8.278, 10.91, 1.222], [9.329, 5.6, 9.094], [6.781, 4.968, 3.409], [3.423, 6.879, 2.143], [1.645, 9.569, 5.422], [10.451, 0.84, 5.563], [0.164, 0.237, 10.193], [8.239, 6.95, 1.475], [8.014, 9.805, 4.538], [8.494, 2.457, 9.104], [4.511, 2.923, 8.592], [9.207, 6.896, 4.582], [0.94, 3.374, 9.552], [2.202, 2.52, 5.533], [9.967, 3.933, 5.787], [6.852, 2.828, 0.874], [0.374, 5.783, 1.316], [2.835, 0.232, 8.321], [6.49, 7.952, 7.239], [4.996, 10.081, 1.98], [4.258, 4.832, 5.421]], "O": [[6.76, 2.881, 3.562], [3.105, 10.688, 1.284], [1.485, 0.698, 4.692], [9.113, 8.93, 1.117], [9.62, 9.928, 9.589], [4.379, 0.947, 9.613], [5.46, 3.497, 10.379], [8.191, 4.148, 10.231], [0.682, 8.389, 0.524], [6.114, 9.867, 0.232], [2.491, 5.759, 0.671], [4.101, 0.162, 3.745], [1.911, 1.9, 2.148], [5.154, 1.748, 1.72], [8.369, 10.751, 6.508], [8.813, 4.034, 7.603], [2.178, 7.224, 9.257], [10.604, 0.226, 1.197], [0.209, 3.861, 0.506], [0.174, 10.264, 6.72], [10.196, 3.123, 3.728], [1.585, 6.411, 3.063], [2.888, 4.185, 9.19], [2.237, 4.769, 5.723], [3.374, 10.118, 6.552], [3.178, 1.942, 7.276], [7.631, 1.129, 10.635], [4.832, 6.503, 9.581], [0.207, 4.984, 8.516], [10.27, 7.591, 8.556], [5.61, 6.518, 5.94], [5.35, 3.922, 6.955], [5.856, 0.964, 5.352], [5.977, 9.137, 5.367], [1.615, 9.517, 3.322], [7.268, 7.203, 3.456], [4.794, 5.788, 3.568], [1.812, 7.554, 5.965], [8.555, 2.258, 5.616], [9.314, 0.394, 3.856], [8.615, 2.025, 1.78], [6.95, 10.446, 2.823], [5.786, 9.168, 8.718], [9.86, 8.813, 4.102], [1.685, 9.97, 9.415], [4.433, 8.386, 3.144], [9.79, 6.529, 10.956], [1.869, 1.574, 10.088], [6.908, 7.263, 11.013], [8.124, 5.068, 5.031], [0.313, 2.529, 6.411], [9.796, 6.209, 2.642], [6.982, 4.924, 1.408], [10.737, 5.904, 5.679], [3.906, 3.014, 4.395], [3.835, 8.252, 0.384], [7.373, 6.314, 8.381], [8.355, 8.078, 6.244], [6.779, 1.621, 8.142], [10.426, 1.893, 9.211]]}}, "run_times": ["r²SCAN response to a field in our DFT code, 4 runs (100 atoms): 26 to 32 s each on one H100."]}